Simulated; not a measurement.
{"formula": "Ti6Au2ON", "space_group": "Fm-3m", "property": "Mössbauer parameters", "of": {"nucleus": "197Au"}, "method": {"name": "r²SCAN", "program": "dft", "known_error": "In our tests on ten salts, and no alloy, its splittings missed the measured ones by 0.4 mm/s on average, and by as much where they were small."}, "notes": ["The parameters are for atoms at rest. They are calculated with harder PAW data than usual. Velocities are for the γ ray of 77.3 keV.", "The hyperfine field rests on the calculated magnetic order, leaves out its orbital and dipolar parts, which can be as large, and isn't given as a value. It has hardly been tested at this nucleus, and may be several times off.", "The line was fitted to shifts from −1.47 to +2.45 mm/s, so one outside that range may be further off.", "The values leave out spin–orbit coupling.", "The remaining notes are on the crystal's structure and ground state.", "r²SCAN can give a metal moments that are too large, or that the real one lacks, and can choose the wrong order."], "values": {"sites": {"Au": {"isomer_shift_mm_per_s": null, "quadrupole_splitting_mm_per_s": 0, "contact_hyperfine_field_T": null}}}, "structure": {"cell": {"a": 8.233}, "sites": [["Ti", "24e", 0.2523, 0, 0], ["Au", "8c", 0.25, 0.25, 0.25], ["O", "4a", 0, 0, 0], ["N", "4b", 0.5, 0.5, 0.5]], "relaxed_in": "r²SCAN", "starting_structure": "a calculated one from the Alexandria database"}, "ground_state": {"method": "r²SCAN", "program": "dft", "energy_above_hull_meV_per_atom": 0, "magnetic_order": "ferromagnetic"}, "notes_on_the_results": {"notes": ["At Au the isomer shift comes out as +4.78 mm/s.", "At Au the calculation gives a contact hyperfine field of −58.7 T, counted as positive along the crystal's net spin moment.", "By Löwdin's projections, Au's d orbitals hold 9.52 electrons. These counts move charge from anions to cations, so they compare only between sites with like neighbours, and to about 0.03 electron.", "The isomer shift is against a source in Pt, from the density at the nucleus by a straight line that is fitted to the measured shifts of 12 sites. It misses those by nearly a fifth of their range, so the shift isn't given as a value."]}, "run_times": {"this_property": ["r²SCAN single point with electric field gradients, 2 runs (10 atoms, spin-polarised, 800 eV cutoff): 19 s (11×11×11 k-mesh) and 39 s (14×14×14 k-mesh) on 16 vCPUs (AMD EPYC).", "r²SCAN single point (10 atoms, 864 k-points, spin-polarised): 42 s on 4 vCPUs (AMD EPYC).", "Together these used 18 vCPU-minutes."]}}